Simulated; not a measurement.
{"formula": "La2Ni4SbAs3", "space_group": "P-4m2", "property": "band gap", "method": {"name": "HSE06, without phonons or spin–orbit coupling, but for the values that name the coupling", "program": "dft", "known_error": "In our tests HSE06 closed several narrow gaps, of up to 0.3 eV, and an optical one of 0.75 eV. A zero can also be false where the real crystal has a lower symmetry."}, "values": {"band_gap_eV": 0.0, "band_gap_with_spin_orbit_eV": 0.0}, "structure": {"cell": {"a": 4.299, "c": 9.644}, "sites": [["La", "2g", 0, 0.5, 0.2343], ["Ni", "1a", 0, 0, 0], ["Ni", "1b", 0.5, 0.5, 0], ["Ni", "2g", 0, 0.5, 0.6285], ["Sb", "1c", 0.5, 0.5, 0.5], ["As", "1d", 0, 0, 0.5], ["As", "2g", 0, 0.5, 0.8766]], "relaxed_in": "r²SCAN", "starting_structure": "a calculated one from the Alexandria database"}, "ground_state": {"method": "r²SCAN", "program": "dft", "energy_above_hull_meV_per_atom": 49, "band_gap_eV": 0.0, "band_gap_with_spin_orbit_eV": 0.0, "magnetic_order": "none"}, "notes_on_the_results": {"notes": ["When HSE06 is made self-consistent with spin–orbit coupling, there is still no gap."]}, "run_times": {"this_property": ["HSE06 single point with band energies (10 atoms, 147 k-points, bands at 11 k-points): 53 s on 16 vCPUs (AMD EPYC).", "r²SCAN+SOC single point with band energies (10 atoms, 144 k-points, with a search for the band edges over many further k-points): 37 s on 16 vCPUs (AMD EPYC).", "HSE06+SOC single point with band energies (10 atoms, 147 k-points, bands at 3 k-points): 5.1 min on 32 vCPUs (AMD EPYC).", "Together these used 3.1 vCPU-hours."]}}